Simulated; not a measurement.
{"material": "Fm-3m SrF₂(111) on monolayer InSe", "what": "A dielectric film's permittivity, and the inverse capacitance of its ideal interface, calculated in r²SCAN+rVV10", "check_against_measurements": "The interface capacitance from this method failed its check against measurements, so it is only an ideal, abrupt interface's and shouldn't be taken for a real device's. On six measured capacitors it did worse than guessing, being about 60 m²/F too low for two of amorphous Al₂O₃, for which sapphire stood in, and from 7 too low to 9 too high for the others. The permittivities were far better than guessing, but also missed the bars that were set beforehand: the static one through a few crystals with soft modes, and the electronic one narrowly.", "cell": {"method": "Both lattices are from r²SCAN+rVV10 in VASP, and the channel is strained to fit the film. This is the pair's smallest fit, whose faces needn't be those that would grow. The learned potential PET-MAD, with D3's dispersion, relaxed 32 placings and chose the endings and how the two lie, on a thicker channel that was then cut to one layer. r²SCAN+rVV10 in our DFT code then relaxed the stack to 0.01 eV/Å, within any symmetry that it nearly had, and with the channel's furthest plane of atoms held where that potential left it. The DFT runs have no spin. It wasn't searched for unstable modes, and nothing tests whether the two would react.", "film": {"bulk_lattice_lengths_A": [5.774, 5.774, 5.774], "atoms": 21, "thickness_between_outer_atoms_A": 21.5, "plane_at_the_interface_before_relaxing": "1 F"}, "channel": {"bulk_lattice_lengths_A": [4.026, 4.026, 16.891], "atoms": 4, "thickness_between_outer_atoms_A": 5.2, "plane_at_the_interface_before_relaxing": "1 Se", "strain_in_the_plane": "+1.4% and +1.4%"}, "shortest_distance_across": "3.40 Å, from the channel's Se to the film's Sr"}, "warnings": ["The film meets the channel with a bare cut of its crystal, whose atoms lack neighbours. A real, passivated face may lie further off, and each Å of vacuum adds 11.3 m²/F."], "definitions": "The permittivity is along the film's normal. For a film of thickness t, 1/C per area is t/(ε ε₀) plus this one interface's inverse capacitance, and a capacitor's other interface adds its own. t counts from where the film would begin if all its atoms had the density of its middle, and each Å by which that plane is moved into the film adds 11.29/ε m²/F. A negative value only means that the film acts thinner than t. The added oxide thickness is the same quantity in Å of SiO₂. The channel's quantum capacitance is left out, and is a further term in series, which can be far larger. Here t counts from 1.74 Å above the channel's highest atom. Our DFT code's own output counts t from the input's dielectric_boundary, midway between the two sides, so it prints another value.", "with_relaxed_ions": {"method": "r²SCAN+rVV10, on 7×7 k-points with 0.026 eV of Fermi–Dirac smearing. A charged sheet over the film draws in 3×10¹² electrons per cm², and the values come from a straight line through the potential's change in the film. The ions relax in its field, at 0 K, with the film free along its normal and in shear but clamped in its plane. Constant forces cancel those that the first relaxation left.", "program": "Our DFT code (PAW, 500 eV)", "known_error": "The permittivity was a median of 4% from measurements at room temperature, on 39 crystals, but four of the five measured above 30 came out 18 to 110% too high. The inverse capacitance failed its check, and in trials on about 40 stacks a thicker film, a tighter relaxation or an electrode's finer k-mesh moved it by up to 0.8 m²/F, but for one that then fell into another structure.", "warnings": ["Some of these results are doubtful; see the notes after them."], "why_null": "The program warned that the atoms had fallen into another structure under the gate. The furthest moved only 0.008 Å, so that may be a false alarm.", "errors_from_the_lines_bend_and_any_leak_alone": {"permittivity": 0.008, "inverse_capacitance_m2_per_F": 0.03}, "static_permittivity": null, "inverse_interface_capacitance_m2_per_F": null, "added_oxide_thickness_A": null, "notes_on_the_results": {"warnings": ["The gate stack's results may be far off because the ions fell into a different structure. Prepare the slab with .relax(escape_saddle=True)."]}}, "with_frozen_ions": {"method": "r²SCAN+rVV10, on 7×7 k-points with 0.026 eV of Fermi–Dirac smearing. A charged sheet over the film draws in 3×10¹² electrons per cm², and the values come from a straight line through the potential's change in the film. The ions are frozen.", "program": "Our DFT code (PAW, 500 eV)", "known_error": "The permittivity was 5% too high on average, against 36 measured crystals. This inverse capacitance wasn't compared with measurements. A k-mesh twice as fine moved it by up to 0.3 m²/F on ten electrodes. VASP repeated it within 0.5 on five of the six stacks that had a value in both codes.", "errors_from_the_lines_bend_and_any_leak_alone": {"permittivity": 0.0006, "inverse_capacitance_m2_per_F": 0.02}, "electronic_permittivity": 2.18, "inverse_interface_capacitance_m2_per_F": 7.5, "added_oxide_thickness_A": 2.6}, "bulk_crystal": {"method": "The dielectric response of the film's bulk crystal in r²SCAN+rVV10, along the film's normal, at 0 K and in a fixed cell", "program": "our DFT code", "known_error": "Against measurements, the electronic value was 5% too high on average (41 crystals). The static one was a median of 5% off (43), but up to 60% too high where a mode is soft, and over three times too high in rutile.", "pressure_at_this_lattice_GPa": -0.4, "static_permittivity": 6.49, "electronic_permittivity": 2.18}, "structure": {"about": "As relaxed above. The first 21 atoms are the film's.", "cell_in_the_plane_A": [[4.083, 0.0], [-2.041, 3.536]], "symbols": "F Sr F F Sr F F Sr F F Sr F F Sr F F Sr F F Sr F Se In In Se", "positions_A": "-0.01 2.36 35.35; -2.05 3.54 34.55; 2.04 1.18 33.71; -0.01 0.00 32.08; 2.04 1.18 31.24; -0.01 2.36 30.41; 2.04 1.18 28.74; -0.01 2.36 27.92; -0.01 0.00 27.09; -0.01 2.36 25.42; -0.01 0.00 24.59; 2.04 1.18 23.76; -0.01 0.00 22.10; 2.04 1.18 21.27; -0.01 2.36 20.44; 2.04 1.18 18.77; -0.01 2.36 17.94; 2.04 3.54 17.11; -0.01 2.36 15.47; 2.04 3.54 14.63; 2.04 1.18 13.80; 4.08 0.00 6.00; 2.04 1.18 7.23; 2.04 1.18 10.02; 4.08 0.00 11.23"}, "run_times": ["structure search with the learned potential PET-MAD and D3 (29 atoms): 99 s on 16 vCPUs (AMD EPYC).", "r²SCAN+rVV10 relaxation of the stack in our DFT code (25 atoms): 23 s on 16 vCPUs (AMD EPYC).", "r²SCAN+rVV10 gating of the stack with frozen ions in our DFT code (25 atoms): 49 s on 16 vCPUs (AMD EPYC).", "r²SCAN+rVV10 gating of the stack with relaxed ions in our DFT code (25 atoms): 140 s on 16 vCPUs (AMD EPYC).", "r²SCAN+rVV10 dielectric response of the bulk crystal in our DFT code (3 atoms): 11 s on 16 vCPUs (AMD EPYC)."]}